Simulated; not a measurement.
{"formula": "In6Se7", "space_group": "P2_1/m", "property": "Bader charges", "method": {"name": "r²SCAN+rVV10, with Bader's analysis of the density", "program": "our DFT code", "known_error": "In our tests on over 100 crystals, our DFT code's and VASP's mean charges of an element differed by 0.01 e in the median, and by about 0.3 e at most, in perchlorates, where our DFT code's match a calculation with all the electrons."}, "notes": ["Sites are numbered by element in the order of the structure's list, and are given only where an element's atoms differ by 0.05 e or more.", "A Bader charge is not an oxidation state: in a salt it's usually smaller, and in an alloy it also counts how the atoms share the space.", "Our own script averages the atoms' charges, and gives any maximum of the density on a bond between two like atoms of a non-metal or metalloid to those atoms.", "Electrons between the atoms, as in an electride, count as an atom's unless the density has a maximum there."], "caution": "The crystal's structure or ground state is in some doubt; see the notes after the results.", "structure": {"cell": {"a": 9.465, "b": 4.065, "c": 17.706, "beta": 100.79}, "sites": [["In", "2e", 0.0172, 0.25, 0.1048], ["In", "2e", 0.068, 0.25, 0.6253], ["In", "2e", 0.3279, 0.25, 0.967], ["In", "2e", 0.4711, 0.25, 0.7725], ["In", "2e", 0.6472, 0.25, 0.4529], ["In", "2e", 0.8187, 0.25, 0.6873], ["Se", "2e", 0.1219, 0.25, 0.8412], ["Se", "2e", 0.1636, 0.25, 0.4937], ["Se", "2e", 0.2429, 0.25, 0.2262], ["Se", "2e", 0.5308, 0.25, 0.0933], ["Se", "2e", 0.5559, 0.25, 0.5926], ["Se", "2e", 0.7539, 0.25, 0.3192], ["Se", "2e", 0.8303, 0.25, 0.9674]], "relaxed_in": "r²SCAN+rVV10", "starting_structure": "a calculated one from the Materials Project"}, "values": {"mean_charges_e": {"In": 1.01, "Se": -0.87}, "charges_of_unlike_sites_e": {"In1": 1.23, "In2": 0.87, "In3": 1.21, "In4": 0.69, "In5": 1.23, "In6": 0.82, "Se1": -0.82, "Se2": -0.87, "Se3": -0.83, "Se4": -0.86, "Se5": -0.88, "Se6": -0.87, "Se7": -0.92}, "mean_basin_volumes_Å3": {"In": 20.2, "Se": 30.5}}, "ground_state": {"method": "r²SCAN+rVV10", "program": "our DFT code", "energy_above_hull_meV_per_atom": 16, "magnetic_order": "none"}, "notes_on_the_results": {"notes": ["The remaining notes are on the crystal's structure and ground state.", "The ground state's bands, in r²SCAN+rVV10, touch or overlap only slightly, and that functional can close a real gap."]}, "run_times": {"this_property": ["Our DFT code, r²SCAN+rVV10 single point with Bader charges (26 atoms, 60 k-points): 33 s on 16 vCPUs (AMD EPYC)."]}}